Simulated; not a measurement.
{"formula": "Na2Am(CO3)(PO4)", "space_group": "P2_1/m", "property": "effective masses", "method": {"name": "r²SCAN without spin–orbit coupling or phonons, as the bare bands' conductivity masses, averaged over each edge's carriers at 300 K", "program": "The DFT code and BoltzTraP2 26.3.1"}, "notes": ["A carrier's mass is the harmonic mean over directions.", "The distance to the next band is the least at one k-point, among the states within 0.1 eV of the edge.", "A density-of-states mass is that of one band with both spins which would hold as many carriers.", "The moments are held in their order, which a real crystal may have lost at 300 K. Another order, even of nearly the same energy, can halve or double a heavy mass.", "Values are capped at 50 mₑ. A heavier mass is only rough, and the interpolation's noise can make it far too light.", "In reality an actinide's 5f bands are much changed by spin–orbit coupling and by correlation, which are left out, so the figures for any edge that is made of them are only a rough guide.", "Coordinates of k are in the reciprocal axes of the conventional cell.", "The remaining notes are on the crystal's structure and ground state.", "Nearly all the compounds of Am from which the hull is built are copies of like elements' compounds, so a missing competing phase is likelier than usual.", "A partly filled 5f shell has several states in r²SCAN, and a calculation can end in one that is up to 0.1 eV per atom above the lowest, with another gap and another ranking of the magnetic orders. In our tests against measurement, r²SCAN bound trivalent americium too weakly, by about 0.8 eV for each Am atom, and tetravalent by 0.4. So it can make americium divalent where it really isn't.", "The ground state's moments on americium are the spins alone, without the orbital moments that spin–orbit coupling brings. In trivalent americium, the usual kind, the orbital moment cancels the spin, so americium may really have no moment.", "r²SCAN puts the filled 5f levels of americium too high and the empty ones too low, so the real gap may be much wider than r²SCAN's, as it was by 1.5 to 2 eV in our tests of three dioxides.", "The ground state's two gaps alone don't show whether spin–orbit coupling has inverted the bands.", "With spin–orbit coupling a gap in r²SCAN is usually too narrow, unless the bands are inverted, so it needn't be nearer the real one than the gap without.", "r²SCAN can choose the wrong magnetic order, or give one to a crystal that really has none."], "caution": "Some of these results are doubtful; see the notes after them.", "values": {"electron_mass_mₑ": 14, "electron_masses_by_direction_mₑ": {"along a": 5.1, "along b": "over 50", "along c": "over 50"}, "electron_density_of_states_mass_mₑ": 8.3, "effective_density_of_conduction_states_at_300_K_per_cm3": 6e+20, "conduction_bottom_at": "zone-boundary point k = (0.5, 0, 0.5)", "distance_to_the_next_conduction_band_of_its_spin_eV": 0.0, "distance_to_the_conduction_bottom_of_the_other_spin_eV": 2.3, "hole_mass_mₑ": 5.5, "hole_masses_by_direction_mₑ": {"along b": 2.0, "along a": 18, "along c": "over 50"}, "hole_density_of_states_mass_mₑ": 4.9, "effective_density_of_valence_states_at_300_K_per_cm3": 2.7e+20, "valence_top_at": "Γ", "distance_to_the_next_valence_band_of_its_spin_eV": 0.0, "distance_to_the_valence_top_of_the_other_spin_eV": 1.69}, "structure": {"cell": {"a": 5.16, "b": 7.063, "c": 9.276, "beta": 89.67}, "sites": [["Na", "4f", 0.2475, 0.0078, 0.2035], ["Am", "2e", 0.2231, 0.25, 0.5984], ["C", "2e", 0.245, 0.25, 0.9047], ["P", "2e", 0.7223, 0.25, 0.4053], ["O", "2e", 0.0282, 0.25, 0.8332], ["O", "2e", 0.2536, 0.25, 0.0392], ["O", "2e", 0.4323, 0.25, 0.3644], ["O", "2e", 0.4517, 0.25, 0.823], ["O", "2e", 0.7212, 0.25, 0.5737], ["O", "4f", 0.1328, 0.5738, 0.6475]], "relaxed_in": "r²SCAN", "starting_structure": "a guess, made by putting other elements into another crystal's structure, with its cell estimated from like compounds, by learned potentials and a fit to DFT's volumes"}, "ground_state": {"method": "r²SCAN", "program": "dft", "energy_above_hull_meV_per_atom": 36, "magnetic_order": "ferromagnetic", "kind_of_order_is_decided_in_this_method": false}, "notes_on_the_results": {"notes": ["Spin–orbit coupling, which is left out, takes much of r²SCAN's gap, so the real masses may be far from these, and even several times lighter.", "Electrons, whose edge lies at the zone-boundary point k = (0.5, 0, 0.5): 5.08 mₑ along a, 86 along b and 120 along c, with a harmonic mean of 13.8. Their density-of-states mass, that of one band with both spins which would hold as many carriers as all their valleys do, is 8.33 mₑ. At the edge's own wavevector, the next band of its spin lies 0.03 eV higher. Among the states within 0.1 eV of the edge, that vertical distance falls to zero. The other spin's edge lies about 2.30 eV higher.", "Holes, whose edge lies at Γ: 2.04 mₑ along b, 17.9 along a and 800 along c, with a harmonic mean of 5.48. Their density-of-states mass, that of one band with both spins which would hold as many carriers as all their valleys do, is 4.89 mₑ. At the edge's own wavevector, the next band of its spin lies 0.07 eV lower. Among the states within 0.1 eV of the edge, that vertical distance falls to zero. The other spin's edge lies about 1.69 eV lower.", "The gap of these bands, 0.55 eV, is well under HSE06's, 3.12, so their edges may be other states than the real ones, or have other shapes.", "The remaining notes are on the crystal's structure and ground state.", "The magnetic order is undecided, since the lowest states are too close to rank with confidence."], "on_the_method": {"known_error": "We have no test on magnets or on bands as narrow as its electrons' and holes', whose masses depend strongly on the functional, and whose real carriers often hop as small polarons."}}, "run_times": {"this_property": ["r²SCAN single point with band energies, 4 runs (24 atoms, 120 k-points, spin-polarised): from 79 s (bands at 52 k-points) to 9.9 min (bands at 320 k-points) on 16 vCPUs (Intel Xeon), summing to 16 min.", "BoltzTraP2, band interpolation and Boltzmann transport (24 atoms, 9 bands, 224 irreducible k-points): 6 s on 4 vCPUs (AMD EPYC).", "Together these used 4.3 vCPU-hours."]}}